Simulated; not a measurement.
{"fragment": "P", "formula": "P", "face": "Pt(111)", "about": "Part of a network of reactions for the thermal atomic layer deposition of Pt on itself. The slab was cut from the crystal at rev-vdW-DF2's lattice (a = 3.954 Å), and is 6.8 Å thick, with its lowest 50% of atoms held. In rev-vdW-DF2's tests of this slab with Cl, CO and an adatom, a finer k-mesh than the energies' moved an energy of adsorption by up to 0.02 eV (1.5%), a wider cell (where the site was the same) by 0.03 eV (1.7%), and more held layers by 0.04 eV (2.7%), where the percentages are of those energies' mean size.", "method": "Plane-wave PAW DFT. rev-vdW-DF2 made the structures and vibrations, from starts that learned potentials proposed, and r²SCAN+rVV10, optB88-vdW and RPBE are single points on those structures. optB88-vdW is close kin to rev-vdW-DF2, so their agreement shows little, and RPBE has no dispersion, so it binds large fragments too weakly. A star marks what is adsorbed. Each fragment is alone in its cell on a clean face, where a film that grows is crowded and rough. Energies are electronic, with no zero-point energy unless they say so. The slab is Pt76, with its lowest 38 atoms held, in a cell of 1.29 nm² by 22.5 Å, with a dipole correction. Its k-mesh is 2×2 shifted for structures and 3×3 shifted for energies, which are extrapolated from a Gaussian smearing of 0.2 eV. Each energy had a search for lower electronic states. rev-vdW-DF2's also tested for a magnet, and the other methods have spin only where it found one. Free molecules and solids were relaxed in rev-vdW-DF2 too, in cells and meshes of their own, and each method has one cutoff for them and the slab. Atoms count as bonded within 1.22 times the sum of their covalent radii plus 0.1 Å, and hollows of different stacking aren't told apart. Wavenumbers are with the slab held still, so by the reduced mass the stretch of a bond to one of its atoms is too low, by up to about half where that atom is much the lighter.", "search": "The learned potential PET-MAD relaxed 32 starts, which were made by docking it at random sites. Another learned potential relaxed 48 more starts. DFT relaxed 2 of the proposed structures.", "known_errors": ["Against 9 binding energies of H, O and small molecules on Ru, Rh and Ir, derived from measurements, the mean absolute error was 0.33 eV (29% of the mean size) in rev-vdW-DF2, 0.49 (43%) in r²SCAN+rVV10, 0.33 (29%) in optB88-vdW and 0.29 (25%) in RPBE. In rev-vdW-DF2, all of them were too strong. RPBE's error is mostly that of NH₃ and two alkanes, which it binds too weakly or not at all. In rev-vdW-DF2, 7 differences between them of over 0.2 eV (0.61 on average) were 25% off, and 100% had the right sign. So rev-vdW-DF2 missed our pass mark (0.2 eV and 25%, with differences under 50% off and 85% right in sign). Trends between faces are barely tested. No measured case had a halogen, a precursor or a large ligand, or was on Mo or a compound.", "No measured case had B, Si, P, a bare cluster or a C–C scission, and the error in an energy of formation grows with each atom.", "A random 75 early fragments were searched again, about three times as hard and from another seed. In rev-vdW-DF2 that found a state over 0.1 eV lower (3% of a mean formation energy) in 6 of them, by at most 0.8 eV. The larger ones among them had had about 50 to 65 starts on PET-MAD, where later ones have 112."], "formation_energy_eV": {"reaction": "PH3(g) → P* + 1.5 H2(g)", "rev-vdW-DF2": -2.35, "r²SCAN+rVV10": -2.55, "optB88-vdW": -2.27, "RPBE": -1.87, "range": "0.68 eV, 30% of their mean size (0.28 eV without RPBE)", "signs": "agree"}, "in_rev-vdW-DF2": {"bonded": "P to 3 Pt", "bonds_to_the_slab_Å": {"P1–Pt(s)": [2.26, 2.27, 2.27]}, "bader_charge_e": 0.45, "work_function_eV": {"clean": 5.95, "with_it": 5.81}, "d_band_centre_of_the_bonded_atoms_when_clean_eV": -2.18, "largest_move_of_a_slab_atom_Å": 0.15, "wavenumbers_cm-1": "262 263 364", "poses_and_their_eV_above_it_on_the_structures_mesh": [["P to 3 Pt", 0.0], ["P to 3 Pt", 0.06]], "structure_Å": "P1 0.00 0.00 1.62; Pt(s) -1.01 1.36 0.12; Pt(s) 1.69 0.19 0.12; Pt(s) -0.67 -1.56 0.12"}, "run_times": ["a search for a fragment's poses with the learned potential PET-MAD (77 atoms): 41 s on 16 vCPUs (AMD EPYC).", "relaxations with a learned potential, and not DFT (77 atoms): 4 s on one shared H100.", "rev-vdW-DF2 relaxation of a slab, 3 runs (76 to 77 atoms): 85 to 101 s each on 16 vCPUs (AMD EPYC, Intel Xeon).", "rev-vdW-DF2 single point on a slab, with a search for lower electronic states, 3 runs (76 to 77 atoms): 46 to 482 s each on 16 vCPUs (AMD EPYC, Intel Xeon).", "r²SCAN+rVV10 single point on a slab, with a search for lower electronic states, 2 runs (76 to 77 atoms): 208 to 384 s each on 16 vCPUs (AMD EPYC, Intel Xeon).", "optB88-vdW single point on a slab, with a search for lower electronic states, 2 runs (76 to 77 atoms): 71 to 123 s each on 16 vCPUs (AMD EPYC, Intel Xeon).", "RPBE single point on a slab, with a search for lower electronic states, 2 runs (76 to 77 atoms): 62 to 78 s each on 16 vCPUs (AMD EPYC).", "rev-vdW-DF2 force constants of an adsorbate by finite differences in the DFT code (77 atoms): 121 s on 16 vCPUs (AMD EPYC)."]}